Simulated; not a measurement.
{"material": "amorphous SiO₂/largely crystalline HfO₂ with an oxide layer of 75% Po and 25% Lu", "family": "dipole layers between amorphous silica and largely crystalline hafnia", "design": {"dopant": "Lu", "codopant": "Po", "share": 75}, "added_cations_1e14_per_cm2": {"Lu": 1.81, "Po": 5.44}, "method": "Learned potentials made this structure. NEP89 quenched the two films, and PET-MAD relaxed them, and then, with every mass set to 25 u, melted the middle of the stack at 5000 K, held it at 3200 K for 4.5 ps, cooled it to 1400 K in 9 ps and then to 100 K, and relaxed it. r²SCAN at 500 eV (PAW, Γ point, dipole correction) then relaxed it for up to 12 steps, towards 0.12 eV/Å. Atoms tagged 0 stayed where the potentials put them, and those tagged 2 moved as one body. The undoped stacks' and crystalline oxides' values were calculated beforehand in the DFT code, with the same PAW files. A threshold shift is the vacuum step of a blank, which is the same stack with a layer of HfO₂, less this stack's.", "check_against_measurements": "This method missed its check: for six elements, differences between mean shifts were 0.32 V off, where 0.25 was allowed and predicting no change gives 0.44. That supports a large change's direction, and not its size. The other quantities are unchecked. No measured shift was compared for Lu. No measured shift was compared for Po.", "limits": "There is no silicon channel, gate metal or fixed charge, and the layer was put at the interface by hand. The potentials have no explicit long-range electrostatics. PET-MAD's energies favour large dipoles more than r²SCAN's do, so it probably exaggerates differences between layers. The slab's free faces can set its gap. The melt's height is fixed by an assumed volume for each oxide, which the added thickness mostly repeats.", "note": "This is one small glass. Its step scatters from glass to glass by 0.6 to 1.2 V, depending on the layer, so only the mean of many is a prediction. A state's shares are as the DFT code divides it among the atoms, and another division would give other shares.", "zero_of_the_shifts": "The blank only adds HfO₂ to HfO₂, which should shift nothing, yet its vacuum step lies 0.26 ± 0.05 V from that of the stack with no layer, for an unknown cause. So the zero of these shifts is unsure by about that much, and those from the blank were mostly more negative than the measured ones.", "threshold_shift_of_all_cells_V": {"mean": -0.796, "standard_error": 0.071, "cells": 125, "mean_from_the_stack_with_no_layer": -0.527}, "r2SCAN": {"vacuum_step_hafnia_less_silica_eV": -0.354, "slab_gap_eV": 2.948, "highest_filled_state_shares": {"Si": 0.0, "O": 0.96, "Hf": 0.04, "Lu": 0.0, "Po": 0.0}, "lowest_empty_state_shares": {"Si": 0.01, "O": 0.46, "Hf": 0.04, "Lu": 0.01, "Po": 0.48}, "threshold_shift_V": -1.479, "largest_force_left_eV_per_angstrom": 0.207, "dopants": {"Lu": {"effective_coordination_number": 5.65, "oxygen_bond_angstrom": 2.242, "share_of_its_oxygens_on_Si": 0.5, "share_of_its_oxygens_on_Hf": 0.5}, "Po": {"effective_coordination_number": 3.63, "oxygen_bond_angstrom": 2.075, "share_of_its_oxygens_on_Si": 0.32, "share_of_its_oxygens_on_Hf": 0.64}}, "Si_O_Si_bridges": 41, "oxygens_on_one_Si": 15, "O_O_bonds": 0}, "structure_from_the_learned_potentials": {"cell_angstrom": [10.5, 10.5, 30.0], "elements": "Si O O O O Si O Si O O O O O O O O Si O O O O Si Si O Si Si Si Si O O O O O O O O O Si O O O Si Si O O O Si O Si Si Si Si O O Si O O O O O O O Si Si O O Si Si O Si O O Hf O O O Hf O O Hf O Hf Hf Hf O O O Hf Hf Hf O O O O O O O O O O O Hf O Hf Hf O O O Hf Hf O Hf O Hf O O O O O Hf Hf O O O O O Hf O O O O Hf Hf O Hf O O O O O O O Hf Hf Lu O O O Po Po O O Po Po Po Po O O O O O O O Lu O O O", "tags": "11111001100110100000000001110111011111111100100110011011011010110000000121211111112121121212121212212222112111111121222221222111221221112222122211111111111111111111111", "positions_angstrom": [[2.576, 9.597, 11.136], [9.23, 6.204, 11.528], [7.389, 8.237, 18.443], [4.018, 10.257, 10.716], [3.737, 3.399, 11.465], [8.188, 0.898, 7.044], [1.486, 5.811, 5.395], [4.154, 2.637, 12.802], [4.582, 1.072, 18.138], [5.612, 6.841, 7.391], [10.018, 4.666, 8.654], [8.371, 1.958, 11.434], [7.047, 9.631, 13.613], [2.063, 1.444, 8.015], [8.654, 8.911, 10.632], [3.98, 1.221, 6.066], [5.26, 0.381, 6.637], [0.76, 6.857, 7.71], [5.217, 0.581, 8.238], [10.128, 4.132, 6.148], [8.543, 2.496, 7.37], [6.962, 6.324, 8.19], [1.515, 7.2, 6.304], [6.756, 0.891, 6.232], [4.861, 9.972, 9.346], [1.639, 6.851, 11.129], [9.972, 2.134, 11.301], [1.596, 0.801, 13.322], [9.312, 0.175, 6.07], [4.449, 3.759, 18.571], [9.325, 8.348, 13.039], [1.498, 0.634, 14.921], [3.102, 7.544, 6.518], [0.469, 7.949, 10.927], [1.727, 6.666, 16.272], [2.876, 7.946, 11.194], [6.257, 9.425, 9.971], [8.556, 3.962, 14.538], [1.621, 10.21, 10.047], [10.475, 1.616, 9.799], [4.654, 6.124, 12.072], [6.974, 2.793, 11.925], [1.259, 4.335, 6.108], [4.125, 8.691, 8.653], [1.746, 5.827, 9.884], [7.865, 5.227, 7.324], [2.407, 1.551, 6.385], [6.73, 5.708, 9.634], [7.952, 8.289, 13.918], [0.943, 5.465, 8.531], [9.067, 4.085, 7.403], [7.727, 9.144, 9.335], [2.866, 1.724, 13.041], [0.387, 9.993, 7.934], [9.47, 7.832, 11.502], [7.689, 3.041, 13.52], [1.448, 0.438, 5.689], [0.288, 1.347, 12.496], [6.69, 4.004, 20.14], [7.754, 7.709, 8.623], [10.334, 3.731, 11.433], [8.077, 10.421, 8.389], [10.223, 5.112, 12.259], [4.642, 2.615, 17.485], [0.643, 8.482, 5.751], [5.111, 9.277, 6.312], [0.287, 9.986, 6.311], [4.492, 8.036, 7.196], [2.027, 2.975, 5.651], [0.948, 0.635, 8.935], [1.867, 4.512, 7.611], [3.288, 2.409, 16.514], [8.415, 9.746, 23.067], [2.996, 9.772, 20.786], [4.534, 9.739, 24.553], [4.359, 9.245, 17.231], [8.075, 1.0, 20.257], [1.289, 9.764, 17.46], [7.577, 5.065, 15.287], [4.142, 1.006, 20.356], [3.318, 6.858, 18.313], [3.696, 7.705, 20.099], [0.58, 0.984, 24.164], [3.096, 0.131, 16.227], [7.3, 0.997, 22.783], [0.152, 5.111, 19.725], [3.998, 5.268, 15.97], [5.831, 0.992, 24.177], [8.606, 4.694, 20.013], [3.172, 6.23, 23.073], [2.202, 1.214, 19.243], [1.725, 9.732, 24.591], [3.215, 5.989, 20.957], [4.534, 6.233, 24.554], [7.729, 0.954, 18.321], [1.726, 6.229, 24.591], [6.084, 1.039, 20.251], [6.979, 6.245, 24.605], [1.729, 2.73, 24.59], [1.692, 4.403, 17.628], [4.584, 4.489, 22.589], [0.582, 7.982, 24.168], [4.58, 0.987, 22.592], [0.581, 4.482, 24.167], [7.751, 6.783, 16.952], [5.89, 6.87, 16.51], [4.537, 2.741, 24.546], [4.49, 7.312, 14.338], [6.14, 10.032, 18.102], [1.192, 6.241, 18.452], [8.239, 6.414, 20.899], [1.262, 9.908, 19.478], [4.298, 3.603, 14.088], [6.974, 7.932, 20.406], [9.827, 0.996, 22.58], [3.606, 2.809, 20.954], [9.831, 7.991, 22.584], [4.584, 7.982, 22.595], [9.784, 9.746, 24.538], [5.831, 4.492, 24.179], [8.417, 6.245, 23.072], [2.623, 8.823, 15.45], [7.302, 7.994, 22.787], [6.98, 2.743, 24.599], [6.977, 9.743, 24.596], [5.514, 6.534, 20.159], [4.832, 4.563, 20.394], [8.083, 9.619, 20.916], [2.053, 0.982, 22.776], [9.786, 6.24, 24.546], [8.862, 2.787, 20.932], [8.415, 2.746, 23.068], [3.17, 9.733, 23.074], [5.648, 1.839, 12.612], [3.906, 7.383, 16.395], [5.308, 9.083, 19.836], [9.829, 4.494, 22.583], [2.058, 7.98, 22.782], [7.302, 4.499, 22.788], [2.054, 4.481, 22.777], [1.519, 7.931, 19.675], [9.788, 2.742, 24.54], [5.833, 7.989, 24.181], [3.17, 2.734, 23.069], [5.608, 5.299, 14.256], [5.989, 2.67, 16.601], [1.192, 5.894, 12.377], [4.533, 0.371, 14.877], [0.62, 2.629, 19.951], [5.166, 4.522, 10.412], [6.832, 10.056, 16.271], [2.044, 9.875, 12.625], [5.112, 7.988, 12.561], [0.576, 8.37, 15.969], [6.483, 0.834, 14.741], [2.362, 4.155, 15.731], [8.12, 5.123, 18.09], [6.359, 2.841, 10.326], [9.761, 2.906, 18.548], [10.109, 7.251, 17.529], [9.13, 2.965, 15.65], [8.455, 7.902, 15.393], [9.752, 4.79, 13.77], [8.008, 3.0, 17.349], [6.936, 7.152, 13.268], [10.24, 0.614, 19.925], [6.357, 4.383, 12.136]]}, "structure_after_r2SCAN": {"cell_angstrom": [10.5, 10.5, 30.0], "elements": "Si O O O O Si O Si O O O O O O O O Si O O O O Si Si O Si Si Si Si O O O O O O O O O Si O O O Si Si O O O Si O Si Si Si Si O O Si O O O O O O O Si Si O O Si Si O Si O O Hf O O O Hf O O Hf O Hf Hf Hf O O O Hf Hf Hf O O O O O O O O O O O Hf O Hf Hf O O O Hf Hf O Hf O Hf O O O O O Hf Hf O O O O O Hf O O O O Hf Hf O Hf O O O O O O O Hf Hf Lu O O O Po Po O O Po Po Po Po O O O O O O O Lu O O O", "tags": "11111001100110100000000001110111011111111100100110011011011010110000000121211111112121121212121212212222112111111121222221222111221221112222122211111111111111111111111", "positions_angstrom": [[2.586, 9.571, 11.117], [9.263, 6.133, 11.43], [7.394, 7.958, 18.372], [4.026, 10.241, 10.721], [3.753, 3.248, 11.342], [8.188, 0.898, 7.044], [1.486, 5.811, 5.395], [4.161, 2.533, 12.711], [4.647, 0.824, 17.996], [5.612, 6.841, 7.391], [10.018, 4.666, 8.654], [8.41, 1.908, 11.493], [7.011, 9.42, 13.59], [2.063, 1.444, 8.015], [8.654, 8.878, 10.632], [3.98, 1.221, 6.066], [5.26, 0.381, 6.637], [0.76, 6.857, 7.71], [5.217, 0.581, 8.238], [10.128, 4.132, 6.148], [8.543, 2.496, 7.37], [6.962, 6.324, 8.19], [1.515, 7.2, 6.304], [6.756, 0.891, 6.232], [4.861, 9.972, 9.346], [1.653, 6.828, 11.12], [10.002, 2.082, 11.32], [1.612, 0.714, 13.332], [9.312, 0.175, 6.07], [4.58, 3.499, 18.456], [9.3, 8.19, 13.023], [1.534, 0.478, 14.921], [3.102, 7.544, 6.518], [0.477, 7.922, 10.918], [1.769, 6.389, 16.216], [2.883, 7.922, 11.167], [6.258, 9.418, 9.959], [8.602, 3.835, 14.476], [1.64, 10.192, 10.024], [10.467, 1.585, 9.806], [4.579, 5.999, 11.825], [6.965, 2.701, 11.887], [1.259, 4.335, 6.108], [4.125, 8.691, 8.653], [1.758, 5.807, 9.875], [7.865, 5.227, 7.324], [2.407, 1.551, 6.385], [6.669, 5.702, 9.613], [7.916, 8.091, 13.894], [0.943, 5.465, 8.531], [9.067, 4.085, 7.403], [7.728, 9.142, 9.334], [2.864, 1.654, 13.037], [0.387, 9.993, 7.934], [9.47, 7.768, 11.464], [7.591, 3.008, 13.52], [1.448, 0.438, 5.689], [0.304, 1.288, 12.515], [6.677, 3.729, 20.169], [7.754, 7.709, 8.623], [10.392, 3.673, 11.407], [8.077, 10.421, 8.389], [10.245, 5.063, 12.206], [4.761, 2.361, 17.368], [0.643, 8.482, 5.751], [5.111, 9.277, 6.312], [0.287, 9.986, 6.311], [4.492, 8.036, 7.196], [2.027, 2.975, 5.651], [0.948, 0.635, 8.935], [1.867, 4.512, 7.611], [3.395, 2.197, 16.408], [8.399, 9.474, 22.958], [3.001, 9.488, 20.718], [4.518, 9.467, 24.444], [4.433, 9.012, 17.133], [8.133, 0.705, 20.202], [1.275, 9.437, 17.393], [7.682, 4.909, 15.321], [4.161, 0.713, 20.253], [3.344, 6.662, 18.241], [3.685, 7.445, 20.054], [0.564, 0.713, 24.055], [3.137, -0.087, 16.2], [7.284, 0.725, 22.675], [0.124, 4.696, 19.579], [4.084, 5.037, 15.97], [5.815, 0.72, 24.068], [8.542, 4.46, 19.996], [3.156, 5.958, 22.964], [2.273, 0.871, 19.088], [1.709, 9.46, 24.482], [3.176, 5.695, 20.832], [4.518, 5.962, 24.446], [7.835, 0.704, 18.266], [1.71, 5.958, 24.482], [6.114, 0.683, 20.065], [6.963, 5.974, 24.496], [1.713, 2.459, 24.482], [1.85, 4.159, 17.642], [4.568, 4.218, 22.48], [0.566, 7.711, 24.059], [4.564, 0.715, 22.483], [0.565, 4.21, 24.058], [7.802, 6.495, 16.887], [5.948, 6.647, 16.37], [4.521, 2.47, 24.437], [4.416, 7.028, 14.22], [6.198, 9.798, 18.065], [1.196, 5.969, 18.41], [8.246, 6.186, 20.812], [1.264, 9.638, 19.412], [4.321, 3.505, 13.988], [6.938, 7.671, 20.338], [9.811, 0.725, 22.471], [3.606, 2.52, 20.825], [9.815, 7.719, 22.475], [4.568, 7.71, 22.486], [9.768, 9.474, 24.429], [5.815, 4.22, 24.07], [8.401, 5.974, 22.964], [2.639, 8.589, 15.414], [7.286, 7.722, 22.678], [6.964, 2.471, 24.49], [6.961, 9.472, 24.487], [5.501, 6.258, 20.12], [4.808, 4.287, 20.304], [8.082, 9.328, 20.823], [2.037, 0.71, 22.667], [9.769, 5.968, 24.437], [8.967, 2.526, 20.693], [8.399, 2.475, 22.959], [3.154, 9.461, 22.965], [5.649, 1.736, 12.536], [3.95, 7.162, 16.34], [5.29, 8.81, 19.741], [9.813, 4.222, 22.474], [2.042, 7.709, 22.674], [7.286, 4.227, 22.68], [2.038, 4.21, 22.669], [1.5, 7.641, 19.613], [9.772, 2.47, 24.431], [5.817, 7.718, 24.073], [3.154, 2.462, 22.96], [5.687, 5.115, 14.274], [6.112, 2.398, 16.47], [1.199, 5.866, 12.362], [4.522, 0.16, 14.799], [0.664, 2.385, 19.707], [5.19, 4.366, 10.315], [6.855, 9.952, 16.214], [2.047, 9.806, 12.605], [5.09, 7.753, 12.505], [0.632, 8.093, 15.92], [6.453, 0.645, 14.68], [2.454, 3.942, 15.746], [8.152, 4.777, 18.051], [6.432, 2.727, 10.26], [10.131, 2.396, 18.091], [10.113, 6.917, 17.441], [9.24, 2.769, 15.478], [8.443, 7.708, 15.366], [9.741, 4.728, 13.701], [8.202, 2.682, 17.243], [6.915, 6.937, 13.237], [10.265, 0.309, 19.866], [6.342, 4.294, 12.054]]}, "run_times": ["melt and quench of 2 cells with the learned potential PET-MAD, 64 runs (167 atoms): 2,198 to 5,566 s each on 4 vCPUs (AMD EPYC, Intel Xeon).", "r²SCAN relaxation, 126 runs (167 atoms): 464 to 2,508 s each on 16 vCPUs (AMD EPYC, Intel Xeon).", "HSE06 single point, 4 runs (167 atoms): 649 to 1,400 s each on 16 vCPUs (AMD EPYC, Intel Xeon)."]}